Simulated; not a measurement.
{"formula": "MgO", "space_group": "P4_2/mnm", "property": "effective masses", "method": {"name": "r²SCAN without spin–orbit coupling or phonons, as the bare bands' conductivity masses, averaged over each edge's carriers at 300 K", "program": "The DFT code and BoltzTraP2 26.3.1", "known_error": "In our tests against HSE06 with spin–orbit coupling, r²SCAN's mean masses were 8% off for the electrons of 12 semiconductors and 13% off for the holes of nine, which were mostly too light."}, "notes": ["A carrier's mass is the harmonic mean over directions.", "The distance to the next band is the least at one k-point, among the states within 0.1 eV of the edge.", "Coordinates of k are in the reciprocal axes of the conventional cell.", "The remaining notes are on the crystal's structure and ground state.", "The gap in r²SCAN is typically 20 to 30% too narrow, by our tests."], "values": {"electron_mass_mₑ": 0.39, "electron_masses_by_direction_mₑ": {"in the ab plane": 0.38, "along c": 0.4}, "electron_density_of_states_mass_mₑ": 0.38, "effective_density_of_conduction_states_at_300_K_per_cm3": 5.9e+18, "conduction_bottom_at": "Γ", "distance_to_the_next_conduction_band_eV": 4.66, "hole_mass_mₑ": 3.0, "hole_masses_by_direction_mₑ": {"in the ab plane": 2.3, "along c": 6.8}, "hole_density_of_states_mass_mₑ": 7.3, "effective_density_of_valence_states_at_300_K_per_cm3": 4.9e+20, "valence_top_at": "near k = (0.08, 0.08, 0.03)", "distance_to_the_next_valence_band_eV": 0.0}, "structure": {"cell": {"a": 5.499, "c": 3.267}, "sites": [["Mg", "4f", 0.1791, 0.1791, 0], ["O", "4g", 0.1836, 0.8164, 0]], "relaxed_in": "r²SCAN", "starting_structure": "a calculated one from the Alexandria database"}, "ground_state": {"method": "r²SCAN", "program": "dft", "energy_above_hull_meV_per_atom": 140, "magnetic_order": "none"}, "notes_on_the_results": {"notes": ["The remaining notes are on the crystal's structure and ground state.", "The crystal lies 140 meV per atom above another structure of this formula, a measured one (COD 9006768) in space group Fm-3m."]}, "run_times": {"this_property": ["r²SCAN single point with band energies, 5 runs (8 atoms, 90 k-points): from 5 s (bands at 167 k-points) to 9 s (bands at 255 k-points) on 4 vCPUs (AMD EPYC), summing to 33 s.", "r²SCAN single point with band energies, 2 runs (8 atoms, 90 k-points, bands at 320 k-points): 4 to 5 s each on 16 vCPUs.", "BoltzTraP2, band interpolation and Boltzmann transport (8 atoms, 7 bands, 709 irreducible k-points): 31 s on 4 vCPUs (AMD EPYC).", "Together these used 6.7 vCPU-minutes."]}}